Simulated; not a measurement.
{"formula": "V6O7F5", "space_group": "P1", "property": "electric field gradients and quadrupole couplings", "method": {"name": "r²SCAN+U (U = 1 eV on V)", "program": "dft", "known_error": "In our tests on 74 crystals, none a known magnet or with a U, 83 quadrupole couplings lay typically 10% from the measured ones, but small ones can be far off, and in four salts with nearly degenerate d orbitals Fe's Mössbauer splittings were mostly 1.6 to 3 times too large."}, "notes": ["The gradients are for atoms at rest. Vzz is the tensor's principal value of largest size. A coupling is the size of eQVzz/h, for the isotope's tabulated quadrupole moment Q (Stone, IAEA, INDC(NDS)-0833, 2021). A site's number counts its element's sites in the structure's order.", "The gradients are those of the magnetic state, whose order, uneven filling of the orbitals or slight distortion can give a site a gradient or an asymmetry that the structure's symmetry forbids. Where it makes a site's atoms differ, the largest is given. An NQR line leaves out the hyperfine field of that order, which would split it.", "The remaining notes are on the crystal's structure and ground state.", "In our tests on oxides, the gap in r²SCAN with a U missed measured ones by 0.5 eV on average, and was about as often too wide as too narrow.", "r²SCAN+U can choose the wrong magnetic order, or give one to a crystal that really has none."], "caution": "Some of these results are doubtful; see the notes after them.", "structure": {"cell": {"a": 4.582, "b": 5.531, "c": 7.644, "alpha": 87.08, "beta": 89.19, "gamma": 89.37}, "sites": [["V", "1a", 0, 0, 0], ["V", "1a", -0.001, 0.6703, 0.3307], ["V", "1a", 0.4433, 0.1926, 0.3404], ["V", "1a", 0.4779, 0.5122, 0.9918], ["V", "1a", 0.4871, 0.8647, 0.6866], ["V", "1a", 0.9447, 0.3292, 0.6533], ["O", "1a", 0.1658, 0.973, 0.2375], ["O", "1a", 0.261, 0.1522, 0.5789], ["O", "1a", 0.2864, 0.8094, 0.9004], ["O", "1a", 0.2848, 0.4752, 0.2252], ["O", "1a", 0.6903, 0.5422, 0.7732], ["O", "1a", 0.7754, 0.3831, 0.4357], ["O", "1a", 0.7813, 0.0541, 0.7739], ["F", "1a", 0.1761, 0.311, 0.9002], ["F", "1a", 0.1859, 0.6456, 0.5685], ["F", "1a", 0.6755, 0.204, 0.1012], ["F", "1a", 0.6684, 0.8812, 0.4384], ["F", "1a", 0.7791, 0.7062, 0.1015]], "relaxed_in": "r²SCAN+U (U = 1 eV on V)", "starting_structure": "a calculated one from the Materials Project"}, "values": {"sites": {"V1": {"Vzz_1e21_V_per_m2": -4.61, "asymmetry": 0.53, "Vzz_axis": "at 89° to its shortest bond (to O)", "isotope": "51V", "quadrupole_coupling_size_MHz": 5.79, "highest_NQR_line_MHz": 1.2}, "V2": {"Vzz_1e21_V_per_m2": -4.75, "asymmetry": 0.73, "Vzz_axis": "at 90° to its shortest bond (to O)", "isotope": "51V", "quadrupole_coupling_size_MHz": 5.97, "highest_NQR_line_MHz": 1.21}, "V3": {"Vzz_1e21_V_per_m2": -6.6, "asymmetry": 0.92, "Vzz_axis": "at 59° to its shortest bond (to O)", "isotope": "51V", "quadrupole_coupling_size_MHz": 8.3, "highest_NQR_line_MHz": 1.62}, "V4": {"Vzz_1e21_V_per_m2": 9.07, "asymmetry": 0.9, "Vzz_axis": "towards a neighbouring F", "isotope": "51V", "quadrupole_coupling_size_MHz": 11.4, "highest_NQR_line_MHz": 2.23}, "V5": {"Vzz_1e21_V_per_m2": -8.46, "asymmetry": 0.13, "Vzz_axis": "at 89° to its shortest bond (to O)", "isotope": "51V", "quadrupole_coupling_size_MHz": 10.6, "highest_NQR_line_MHz": 2.28}, "V6": {"Vzz_1e21_V_per_m2": -1.54, "asymmetry": 0.54, "Vzz_axis": "towards a neighbouring O", "isotope": "51V", "quadrupole_coupling_size_MHz": 1.94, "highest_NQR_line_MHz": 0.402}, "O1": {"Vzz_1e21_V_per_m2": -1.94, "asymmetry": 0.66, "isotope": "17O", "quadrupole_coupling_size_MHz": 1.2, "highest_NQR_line_MHz": 0.337}, "O2": {"Vzz_1e21_V_per_m2": -2.5, "asymmetry": 0.44, "isotope": "17O", "quadrupole_coupling_size_MHz": 1.55, "highest_NQR_line_MHz": 0.448}, "O3": {"Vzz_1e21_V_per_m2": -1.65, "asymmetry": 0.52, "isotope": "17O", "quadrupole_coupling_size_MHz": 1.02, "highest_NQR_line_MHz": 0.292}, "O4": {"Vzz_1e21_V_per_m2": -1.88, "asymmetry": 0.2, "isotope": "17O", "quadrupole_coupling_size_MHz": 1.17, "highest_NQR_line_MHz": 0.347}, "O5": {"Vzz_1e21_V_per_m2": -1.87, "asymmetry": 0.99, "isotope": "17O", "quadrupole_coupling_size_MHz": 1.16, "highest_NQR_line_MHz": 0.307}, "O6": {"Vzz_1e21_V_per_m2": -2.23, "asymmetry": 0.54, "isotope": "17O", "quadrupole_coupling_size_MHz": 1.38, "highest_NQR_line_MHz": 0.394}, "O7": {"Vzz_1e21_V_per_m2": -2.55, "asymmetry": 0.5, "isotope": "17O", "quadrupole_coupling_size_MHz": 1.58, "highest_NQR_line_MHz": 0.454}, "F1": {"Vzz_1e21_V_per_m2": -7.42, "asymmetry": 0.7}, "F2": {"Vzz_1e21_V_per_m2": -7.45, "asymmetry": 0.69}, "F3": {"Vzz_1e21_V_per_m2": -6.67, "asymmetry": 0.51}, "F4": {"Vzz_1e21_V_per_m2": -6.51, "asymmetry": 0.61}, "F5": {"Vzz_1e21_V_per_m2": -7.63, "asymmetry": 0.63}}}, "ground_state": {"method": "r²SCAN+U", "program": "dft", "energy_above_hull_meV_per_atom": 29, "magnetic_order": "ferromagnetic"}, "notes_on_the_results": {"notes": ["By Löwdin's projections, V3's d orbitals hold 3.21 electrons, and dxy + dx²−y² − (dxz + dyz)/2 − dz² is −0.49, with z along the axis of Vzz; V4's d orbitals hold 3.21 electrons, and dxy + dx²−y² − (dxz + dyz)/2 − dz² is +0.44, with z along the axis of Vzz; V5's d orbitals hold 3.23 electrons, and dxy + dx²−y² − (dxz + dyz)/2 − dz² is −0.52, with z along the axis of Vzz. These counts move charge from anions to cations, so they compare only between sites with like neighbours, and to about 0.03 electron. A positive imbalance makes Vzz more positive, but uneven p orbitals, which aren't counted, often outweigh it.", "Where the asymmetry is near 1, Vzz's sign and axis say little.", "The remaining notes are on the crystal's structure and ground state.", "The electrons with a U may settle in several states, and this is the lowest that a search found in this cell."]}, "run_times": {"this_property": ["r²SCAN+U single point with electric field gradients (18 atoms, 192 k-points, spin-polarised): 88 s on 16 vCPUs (AMD EPYC).", "r²SCAN+U single point (18 atoms, 192 k-points, spin-polarised): 1.9 min on 16 vCPUs (AMD EPYC).", "Together these used 55 vCPU-minutes."]}}